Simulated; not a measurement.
{"film": "amorphous ZrSiO₄", "guest": "Pt", "charge": "0", "method": "Plane-wave PAW DFT in our DFT code, at Γ, in fixed periodic cells with one added atom of the guest. Many starts were proposed by a learned potential, and r²SCAN found every structure here, with a cutoff of 330 eV, coarse grids and a held total spin. Energies are single points at those structures, with a free spin and the program's search for lower electronic states, in r²SCAN, r²SCAN+rVV10 and PBEsol at 570 eV, and in HSE06 and DD-PBE0 at 510 eV. (The cutoffs are smooth, and the program's warnings quote their upper ends, 10% higher.) Another method may prefer another site, spin or path than r²SCAN's. DD-PBE0 is PBE0 with 1/ε∞ of exact exchange, here 0.3. A full shell with a wide gap was tested for a magnetic state only in r²SCAN. There is no spin–orbit coupling, and no thermal or zero-point term. A cell's highest filled and lowest empty Kohn–Sham levels are given where they lie at the guest, shifted for its images, which can put them outside the gap.", "cells": "The film is modelled by 6 periodic cells, with no surface, which were chosen from 8 for a low energy, a wide gap and few dangling bonds. First the learned potential PET-MAD-S 1.6 quenched them from the melt at a median rate of about 70 K/ps, with springs to keep hot anions from pairing. r²SCAN, in an earlier build of our DFT code, then aged each by keeping whichever of over 100 local disturbances lowered it, and r²SCAN+rVV10 relaxed it to zero stress. This record uses 2 of them.", "check_against_measurements": "This film and charge haven't been checked. In the method's main check, which it missed, singly charged ions' barriers in SiO₂ and As₂Se₃ were about a quarter too low. Six looser comparisons were from 56% too low to 31% too high, and four disputed or doubtful measurements were missed by factors of 2 to 9.", "known_errors": "Cells' barriers scatter by a median 21% of their mean. A missed chain leaves a barrier too high, and a missed site too low. Searched twice as hard from another seed, 11 barriers under 2.8 eV moved by a mean of 7% (37% at worst). Higher ones are usually too high: 11 moved by a mean of 12% (39% at worst), mostly downwards. The RPA, at r²SCAN's structures, differed from 113 full shells' barriers by a mean of 4%, and VASP's r²SCAN from 14 barriers by 1%. In cells four times as large, 9 barriers at charge +1 moved by a mean of 1.4%, and 3 other saddles weren't found again. Real films have rarer and deeper traps, and other defects, than a few small cells do.", "film_alone": {"atoms_in_a_cell": {"O": 72, "Si": 18, "Zr": 18}, "density_g_per_cm3": 3.84, "r²SCAN_permittivity_at_Γ_as_a_median_of_three_cells": {"static": 10.43, "optical": 3.29}, "gap_at_Γ_eV": {"r²SCAN": 4.34, "r²SCAN+rVV10": 4.32, "PBEsol": 3.81, "HSE06": 5.51, "DD-PBE0": 6.78}}, "definitions": "A cell's barrier is the highest top on the lowest chain of hops found that takes the guest from its lowest site to a site at least 10 Å away, and counts from the lowest site. The search, in r²SCAN, pulled the guest from the low sites in many directions, ran elastic bands between some of them, converged the saddles that mattered, and relaxed to both sides of each. The other methods were run only at the first site and r²SCAN's one or two highest tops, so they can miss their own highest. It's that atom's own barrier, with no field and no other defect. The charge is the whole cell's, and the barrier has no correction for its images. The film's strain energy is that of its atoms as they stand, with the guest taken away, over the untouched film. Its lasting change compares the last site with the first, each emptied and relaxed. Two of the film's atoms count as bonded up to 0.33 Å over their covalent radii's sum, unless both are Si, Ge, B or P and they share two or more N, O or C neighbours. A bond is listed as broken or made only if their distance also changes by over 0.5 Å, and a metal's contacts with metals, Si or Ge aren't listed.", "this_charge's_mean_energy_over_the_stablest_at_mid-gap_eV": {"r²SCAN": 0.0, "HSE06": 0.22}, "mean_barrier_eV": {"r²SCAN": 2.0, "r²SCAN+rVV10": 2.01, "PBEsol": 2.1, "HSE06": 1.91, "DD-PBE0": 1.91}, "methods_spread_percent_of_r²SCAN's": 10, "methods_agree_on_the_cells'_order": true, "rates": {"about": "log₁₀ of the rate a second of such a move, from each method's mean barrier, with an assumed prefactor of 10¹³ a second, no field, and the film and the charge unchanged. An error of 0.2 eV is 1.5 powers of ten at 400 °C.", "100 °C": {"r²SCAN": -14.0, "r²SCAN+rVV10": -14.1, "PBEsol": -15.4, "HSE06": -12.8, "DD-PBE0": -12.8, "r²SCAN's_slowest_and_fastest_cells": [-17.8, -10.2]}, "400 °C": {"r²SCAN": -2.0, "r²SCAN+rVV10": -2.0, "PBEsol": -2.7, "HSE06": -1.3, "DD-PBE0": -1.3, "r²SCAN's_slowest_and_fastest_cells": [-4.0, 0.2]}}, "by_cell": {"cell 1": {"search": "7 paths that a learned potential proposed, 323 pulls and 9 bands met 183 sites and 44 converged saddles, in 11,106 force calls, of which the last 3,532 gained little or nothing.", "barrier_eV": {"r²SCAN": 2.28, "r²SCAN+rVV10": 2.3, "PBEsol": 2.3, "HSE06": 2.18, "DD-PBE0": 2.17}, "r²SCAN": {"lowest_site": {"film's_bonds_changed": {"broken": {"Zr–O": 2}, "made": {"Zr–O": 3}}, "neighbours_Å": "O 2.00, O 2.01, Zr 2.57", "guest's_Bader_charge_e": -0.0, "cell's_moment_μB": 0, "highest_filled_level": {"over_the_film's_valence_edge_eV": 1.8, "share_on_the_guest": 0.66}, "film's_strain_energy_eV": 1.13, "atoms_within_3.6_Å_of_the_guest_xyz": "O 0.07 1.42 1.41; O -0.08 -1.64 -1.17; Zr -0.25 -2.45 0.75; Zr -1.18 0.23 2.67; O -0.19 1.62 -2.48; O -2.35 1.53 -0.98; O 0.23 -1.53 2.56; O 2.31 0.11 2.21; O -2.84 0.77 1.50; Zr -2.00 0.30 -2.85; O -2.84 -1.16 -1.76; Zr -1.03 3.14 -1.27"}, "highest_top": {"distance_from_the_lowest_site_Å": 6.4, "film's_bonds_changed_since_then": {"broken": {"Zr–O": 3}, "made": {"Zr–O": 4}}, "neighbours_Å": "O 2.05", "guest's_Bader_charge_e": -0.0, "cell's_moment_μB": 0, "highest_filled_level": {"over_the_film's_valence_edge_eV": 3.03, "share_on_the_guest": 0.87}, "film's_strain_energy_eV": 0.62, "atoms_within_3.6_Å_of_the_guest_xyz": "O 0.50 -1.30 -1.50; O -2.06 1.68 0.68; O -0.29 1.29 2.45; O 1.45 1.42 -2.14; Si 1.23 -2.59 -0.78; O 1.85 -0.27 2.41; O 0.17 -3.16 0.29; Si 0.45 0.00 3.16; O -0.59 -1.22 3.14; Si -1.73 1.98 2.22; O 2.57 -2.36 0.15; O -2.42 -2.47 0.66"}, "hops": [{"top_eV": 1.66, "neighbours_at_the_top_Å": "O 2.23, O 2.40, Zr 2.57, Zr 2.67", "next_site_eV": 0.13, "neighbours_there_Å": "O 2.00, O 2.03", "guest_moves_Å": 4.1, "film's_largest_move_Å": 1.7, "lesser_sites_passed": 7}, {"top_eV": 2.21, "neighbours_at_the_top_Å": "O 1.96, O 2.59, O 2.62", "next_site_eV": 0.61, "neighbours_there_Å": "O 2.03, O 2.06, Zr 2.66", "guest_moves_Å": 3.4, "film's_largest_move_Å": 0.7, "lesser_sites_passed": 2}, {"top_eV": 2.18, "neighbours_at_the_top_Å": "O 2.08, O 2.56, Zr 2.62", "next_site_eV": 0.95, "neighbours_there_Å": "O 2.03, O 2.09, Zr 2.67", "guest_moves_Å": 5.1, "film's_largest_move_Å": 0.8, "lesser_sites_passed": 5}, {"top_eV": 2.28, "neighbours_at_the_top_Å": "O 2.05", "next_site_eV": 0.69, "neighbours_there_Å": "O 2.06, O 2.08, Zr 2.72", "guest_moves_Å": 2.6, "film's_largest_move_Å": 0.6, "lesser_sites_passed": 2}, {"top_eV": 2.18, "neighbours_at_the_top_Å": "O 2.24, O 2.24, Zr 2.53, O 2.61, Zr 2.88", "next_site_eV": 0.51, "neighbours_there_Å": "O 2.02, O 2.02, Zr 2.65", "guest_moves_Å": 2.6, "film's_largest_move_Å": 0.3, "lesser_sites_passed": 1}, {"top_eV": 2.05, "neighbours_at_the_top_Å": "O 2.05, O 2.22, O 2.50, Zr 2.77", "next_site_eV": 1.38, "neighbours_there_Å": "O 1.98, O 2.13, Zr 2.89", "guest_moves_Å": 3.2, "film's_largest_move_Å": 0.5, "lesser_sites_passed": 2}], "film's_bonds_changed_at_the_end": {"broken": {"Zr–O": 3}, "made": {"Zr–O": 2}}, "lasting_change_in_the_film_eV": -0.15}}, "cell 2": {"search": "7 paths that a learned potential proposed, 212 pulls and 10 bands met 119 sites and 35 converged saddles, in 7,269 force calls, of which the last 3,644 gained little or nothing.", "barrier_eV": {"r²SCAN": 1.71, "r²SCAN+rVV10": 1.72, "PBEsol": 1.89, "HSE06": 1.65, "DD-PBE0": 1.64}, "r²SCAN": {"lowest_site": {"film's_bonds_changed": "none", "neighbours_Å": "O 2.00, O 2.01, Zr 2.68", "guest's_Bader_charge_e": -0.03, "cell's_moment_μB": 0, "highest_filled_level": {"over_the_film's_valence_edge_eV": 1.01, "share_on_the_guest": 0.68}, "film's_strain_energy_eV": 1.06, "atoms_within_3.6_Å_of_the_guest_xyz": "O -0.27 -1.39 -1.41; O 0.49 1.20 1.53; Zr 2.46 0.89 0.58; Zr 1.15 -0.41 -2.56; Si -0.54 -2.81 -0.66; O -0.93 -1.57 2.31; O 2.46 0.73 -1.61; O -2.91 -0.30 0.89; O -2.53 1.24 -1.28; Zr 0.41 -0.29 3.13; O 2.27 -0.62 2.15; Si -2.28 -1.67 1.50; Si -2.96 1.21 0.30; Zr -0.36 3.01 1.16; O -2.09 2.17 1.26; O -1.96 -2.62 0.14; O -0.59 0.73 -3.16; O 1.56 2.90 0.10; O 0.66 -3.31 0.26"}, "highest_top": {"distance_from_the_lowest_site_Å": 0.9, "film's_bonds_changed_since_then": "none", "neighbours_Å": "O 2.04, O 2.33, O 2.43, O 2.54, Zr 2.62", "guest's_Bader_charge_e": -0.05, "cell's_moment_μB": 0, "highest_filled_level": {"over_the_film's_valence_edge_eV": 1.87, "share_on_the_guest": 0.65}, "film's_strain_energy_eV": 1.53, "atoms_within_3.6_Å_of_the_guest_xyz": "O -0.82 -0.77 -1.70; O 1.61 0.03 1.68; O 0.11 1.99 1.39; O -1.40 -0.80 1.96; Zr 1.98 1.69 0.25; Si -1.09 -2.20 -0.95; O 0.06 -2.80 -0.01; Zr 0.66 0.21 -2.73; Zr -0.11 0.49 2.92; O 1.95 1.49 -1.92; O -2.50 -1.96 -0.15; Si -2.79 -0.98 1.20; O 3.28 0.01 -0.28; O -3.47 0.35 0.59"}, "hops": [{"top_eV": 1.71, "neighbours_at_the_top_Å": "O 2.04, O 2.33, O 2.43, O 2.54, Zr 2.62", "next_site_eV": 0.09, "neighbours_there_Å": "O 1.99, O 2.03", "guest_moves_Å": 2.8, "film's_largest_move_Å": 0.5, "lesser_sites_passed": 1}, {"top_eV": 1.51, "neighbours_at_the_top_Å": "O 2.07, O 2.31, O 2.37, O 2.38, Zr 2.55, Zr 2.80", "next_site_eV": 0.06, "neighbours_there_Å": "O 2.01, O 2.03", "guest_moves_Å": 2.4, "film's_largest_move_Å": 0.5, "lesser_sites_passed": 1}, {"top_eV": 1.55, "neighbours_at_the_top_Å": "O 2.10, O 2.56", "next_site_eV": 0.29, "neighbours_there_Å": "O 1.98, O 2.02", "guest_moves_Å": 3.6, "film's_largest_move_Å": 0.5, "lesser_sites_passed": 5}, {"top_eV": 1.65, "neighbours_at_the_top_Å": "O 1.95", "next_site_eV": 0.22, "neighbours_there_Å": "O 1.98, O 2.02, Zr 2.71", "guest_moves_Å": 3.0, "film's_largest_move_Å": 1.4, "lesser_sites_passed": 1}, {"top_eV": 1.39, "neighbours_at_the_top_Å": "O 2.04, O 2.15, O 2.37, Zr 2.60", "next_site_eV": 0.07, "neighbours_there_Å": "O 2.02, O 2.05, O 2.46, Zr 2.53", "guest_moves_Å": 1.7, "film's_largest_move_Å": 1.0, "lesser_sites_passed": 2}, {"top_eV": 1.49, "neighbours_at_the_top_Å": "O 2.05, O 2.34, O 2.53, Zr 2.60", "next_site_eV": 0.62, "neighbours_there_Å": "O 2.05, O 2.05, Zr 2.62, Zr 2.97", "guest_moves_Å": 3.8, "film's_largest_move_Å": 1.1, "lesser_sites_passed": 3}], "film's_bonds_changed_at_the_end": {"broken": {"Zr–O": 2}}, "lasting_change_in_the_film_eV": 0.0}}}, "run_times": ["further relaxations at one charge, in r²SCAN at the searches' cutoff, in our DFT code, 2 runs (109 atoms): 78 to 85 s each on one H100.", "a stretch of the search for hops, in r²SCAN at the searches' cutoff, in our DFT code, 4 runs (109 atoms): 395 to 838 s each on one H100.", "searches for saddles and their ends with a learned potential, and not DFT, 4 runs (109 atoms): 273 to 382 s each on one shared H100.", "saddles from proposed paths, in r²SCAN at the searches' cutoff, in our DFT code, 2 runs (109 atoms): 85 to 97 s each on one H100.", "single points in r²SCAN, with the search for lower states, in our DFT code, 7 runs (108 to 109 atoms): 76 to 935 s each on 8 vCPUs (AMD EPYC 9755).", "single points in r²SCAN, then r²SCAN+rVV10, then PBEsol, with the search for lower states, in our DFT code, 6 runs (109 atoms): 249 to 395 s each on 8 vCPUs (AMD EPYC 9755).", "single points in HSE06, then DD-PBE0, with the search for lower states, in our DFT code, 6 runs (109 atoms): 33 to 54 s each on one H100.", "relaxations of the film with the guest taken out, in r²SCAN at the searches' cutoff, in our DFT code, 2 runs (108 atoms): 203 to 289 s each on 4 vCPUs (AMD EPYC 9755)."]}